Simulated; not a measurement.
{"formula": "MgCu2", "space_group": "P6_3/mmc", "property": "relaxed structure and formation energy", "method": {"name": "r²SCAN", "program": "dft", "known_error": "On alloys and other crystals with few anions or none in our tests, it missed measured formation enthalpies by 0.05 eV per atom and volumes by 1.5% on average. Its competing phases and elements may have used any of our builds. Put on one zero, their energies agreed within 0.13 meV per atom in nine of ten, but about one magnetic run in fifty ended in another state."}, "notes": ["A learned potential took the relaxation's first steps, and DFT finished it. No distortion of lower symmetry was looked for, except any that an order of spins or orbitals brings, so the crystal may be unstable against one.", "The hull is built from a list of measured and predicted phases of these elements, in the same method. Most of those were relaxed by a learned potential and then loosely by DFT, which in a few left the potential's cell as it was.", "In our tests the cohesive energies of 22 transition metals missed by 0.4 eV per atom on average, and a compound carries its elements' errors in proportion.", "The states at the Fermi level are averaged over about 0.1 eV.", "A label such as Cu1 counts that element's sites, in the structure's order.", "The formation energy is relative to hcp Mg and fcc Cu."], "structure": {"cell": {"a": 4.925, "c": 8.016}, "sites": [["Mg", "4f", "1/3", "2/3", 0.0621], ["Cu", "2a", 0, 0, 0], ["Cu", "6h", 0.831, 0.662, 0.25]], "relaxed_in": "r²SCAN", "before_relaxation": {"source": "a calculated one from the Alexandria database", "space_group": "P6_3/mmc", "cell": {"a": 5.025, "c": 7.974}, "sites": [["Mg", "4f", "1/3", "2/3", 0.0609], ["Cu", "2a", 0, 0, 0], ["Cu", "6h", 0.8302, 0.6604, 0.25]]}}, "values": {"formation_energy_eV_per_atom": -0.125, "energy_above_hull_meV_per_atom": 0, "cohesive_energy_eV_per_atom": 3.29, "band_gap_eV": 0.0, "states_at_fermi_level_per_eV_per_atom": 0.34, "unenhanced_sommerfeld_coefficient_mJ_per_K2_per_mol_of_atoms": 0.81, "density_g_per_cm3": 5.97, "volume_Å3_per_atom": 14.03, "magnetic_order": "none", "dimensions_of_bonding": 3, "is_polar": false, "nearest_neighbours_Å": {"Cu–Cu": 2.43, "Mg–Cu": 2.87}, "neighbours": {"Mg": "12 Cu (3 at 2.87 and 9 at 2.89 Å) and 4 Mg at 3.01 Å", "Cu1": "6 Cu at 2.47 Å and 6 Mg at 2.89 Å [icosahedron]", "Cu2": "6 Cu (2 at 2.43, 2 at 2.47 and 2 at 2.50 Å) and 6 Mg (2 at 2.87 and 4 at 2.89 Å) [icosahedron]"}, "lowest_mixture_of_other_formulas": [{"formula": "Mg6Cu7", "space_group": "R-3m", "share_of_atoms": 0.722, "formation_energy_eV_per_atom": -0.098, "structure_is_from": "Alexandria"}, {"formula": "Cu", "share_of_atoms": 0.278}], "energy_above_that_mixture_meV_per_atom": -54}, "measured": ["Measured on MgCu2 (Fd-3m): Sommerfeld coefficient 1.04 mJ/(K² mol of atoms) (from the heat capacity).", "Measured on MgCu2 (Fd-3m): band gap 0 eV (a metal, no gap).", "Measured on MgCu2 (Fd-3m): band gap 0 eV (metallic, no gap).", "Measured on MgCu2 (Fd-3m): density 5.7924 g/cm³ (single crystal, 200 K).", "Measured on Cu2Mg (Fd-3m): density 5.76 g/cm³ (single crystal, 298 K).", "Measured on MgCu2 (cubic, Fd-3m): formation enthalpy -35.1 kJ/mol (298 K).", "Measured on MgCu2 (Fd-3m): formation enthalpy -34.79 kJ/mol (powder, solution calorimetry in liquid aluminium).", "Measured on MgCu2 (Fd-3m): volume 14.42 Å³/atom (diffraction)."], "notes_on_the_results": {"notes": ["Another structure of this formula, a measured one (COD 1524810) in space group Fd-3m, lies 1 meV per atom below the crystal, which counts as a tie, and has nearly the same volume.", "No lower state came from starting with parallel spins."]}, "run_times": {"relaxation_and_ground_state": ["The learned potential PET-MAD, first guess at the structure, which DFT may not use (12 atoms): 10 s on 4 vCPUs (Intel Xeon).", "r²SCAN single point, 5 runs (12 atoms): from 11 s (245 k-points, light settings) to 27 s (700 k-points) on 4 vCPUs (Intel Xeon), summing to 92 s.", "r²SCAN relaxation, 2 runs (12 atoms, 5 steps): 9 s (320 k-points) and 9 s (700 k-points) on 16 vCPUs (AMD EPYC).", "r²SCAN single point with band energies (12 atoms, 320 k-points, bands at 125 k-points): 9 s on 16 vCPUs (AMD EPYC).", "Together these used 14 vCPU-minutes."]}}